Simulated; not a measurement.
{"formula": "C6H6BiCl4N3", "space_group": "P-1", "property": "orbital make-up of the electronic states", "method": {"name": "r²SCAN+rVV10, with Löwdin's projections of the states", "program": "our DFT code", "known_error": "In our tests on 61 crystals, our DFT code and VASP agreed within 0.05 eV on a centre and 1 point on a share nine times in ten, but another choice of orbitals often changes a share by 10 to 60% of itself, and typically moves a centre by 0.1 eV, or by 0.3 for an early metal's d and 0.7 for a metal's p."}, "notes": ["Our DFT code projects the states on free atoms' orbitals, made orthogonal by Löwdin's method, and our own script averages over energy, so counts and shares are approximate.", "A shell's centre is the mean energy of the middle 80% of its filled states, over all its element's atoms, and its marks are the means around their 10% and 90% points. Its count includes its share of the bonds, so a formally empty shell has one too.", "Energies are from the valence-band top, and states are counted down to −12 eV, or −17 for Bi 6s. A shell may have gaps between its marks, so its centre is a mean and needn't be a level. Weight in a distant band can pull a mark far out, and the centre too.", "The shares of the highest filled and the lowest empty state are means over any states that are degenerate with them. Those within 0.3 eV can differ, since a flatter band nearby can outweigh that state.", "The rest of the states lies in shells that aren't named, such as most elements' outer s, or in no orbital, as between the atoms.", "These states are calculated without spin–orbit coupling, which would split Bi 6p."], "caution": "Some of these results are doubtful; see the notes after them.", "values": {"filled_shells": {"Bi 6s": {"electrons_per_atom": 2.0, "centre_eV": -8.7, "lower_mark_eV": -13.2, "upper_mark_eV": -1.3}, "Bi 6p": {"electrons_per_atom": 1.5, "centre_eV": -2.97, "lower_mark_eV": -3.5, "upper_mark_eV": -2.1}, "C 2p": {"electrons_per_atom": 2.8, "centre_eV": -4.51, "lower_mark_eV": -9.4, "upper_mark_eV": -0.6}, "N 2p": {"electrons_per_atom": 3.0, "centre_eV": -5.91, "lower_mark_eV": -10.4, "upper_mark_eV": -2.1}, "H 1s": {"electrons_per_atom": 0.6, "centre_eV": -5.74, "lower_mark_eV": -9.4, "upper_mark_eV": -3.0}, "Cl 3p": {"electrons_per_atom": 5.5, "centre_eV": -1.46, "lower_mark_eV": -3.1, "upper_mark_eV": -0.5}}, "shares_within_0.3_eV_of_the_valence_band_top_percent": {"Cl 3p": 54, "C 2p": 29, "Bi 6s": 9, "N 2p": 6, "Bi 6p": 1, "the rest": 1}, "shares_within_0.3_eV_of_the_conduction_band_bottom_percent": {"N 2p": 63, "C 2p": 34, "the rest": 3}, "shares_of_the_highest_filled_state_percent": {"Cl 3p": 78, "Bi 6s": 13, "C 2p": 4, "Bi 6p": 3, "N 2p": 1, "the rest": 1}, "shares_of_the_lowest_empty_state_percent": {"N 2p": 63, "C 2p": 34, "the rest": 3}}, "structure": {"cell": {"a": 7.289, "b": 8.014, "c": 10.21, "alpha": 83.65, "beta": 79.38, "gamma": 84.69}, "sites": [["Bi", "2i", 0.2155, 0.0814, 0.0887], ["C", "2i", 0.1753, 0.3673, 0.639], ["C", "2i", 0.2025, 0.3987, 0.498], ["C", "2i", 0.2178, 0.4801, 0.7199], ["C", "2i", 0.2722, 0.5451, 0.4313], ["C", "2i", 0.2905, 0.6271, 0.6526], ["C", "2i", 0.3158, 0.6592, 0.5126], ["N", "2i", 0.3549, 0.7634, 0.6937], ["N", "2i", 0.3908, 0.8114, 0.4864], ["N", "2i", 0.415, 0.8733, 0.5945], ["H", "2i", 0.1182, 0.2504, 0.6848], ["H", "2i", 0.1651, 0.3048, 0.4405], ["H", "2i", 0.1966, 0.4568, 0.8279], ["H", "2i", 0.2914, 0.5697, 0.3233], ["H", "2i", 0.3598, 0.7886, 0.7886], ["H", "2i", 0.4323, 0.8778, 0.3957], ["Cl", "2i", 0.0545, 0.0298, 0.3315], ["Cl", "2i", 0.0936, 0.7702, 1.0002], ["Cl", "2i", 0.3267, 0.3624, 0.1187], ["Cl", "2i", 0.4707, 0.0934, 0.8289]], "relaxed_in": "r²SCAN+rVV10", "starting_structure": "a measured one from the Crystallography Open Database"}, "ground_state": {"method": "r²SCAN+rVV10", "program": "our DFT code", "energy_above_hull_meV_per_atom": 212, "magnetic_order": "none"}, "notes_on_the_results": {"notes": ["What a shell has below the lowest energy that is counted, as in the 2s bands of N, O and F, is left out, so its count can be short. That limit may run through a band here, so the marks and centres of N 2p may depend on it.", "The remaining notes are on the crystal's structure and ground state.", "Spin–orbit coupling narrows the gap in r²SCAN+rVV10 little, if at all. In our tests on such compounds of Pb, Bi or Po, that gap was typically 20 to 30% narrower than HSE06's, which may itself be too wide."]}, "run_times": {"this_property": ["Our DFT code, r²SCAN+rVV10 single point with density of states (40 atoms, 48 k-points, 336-point k-mesh for the density of states): 2.0 min on 16 vCPUs (AMD EPYC)."]}}